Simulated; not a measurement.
{"formula": "Y5Ni2Se2", "space_group": "Cmce", "property": "optical response and colour of a metal", "method": {"name": "r²SCAN", "program": "dft", "known_error": "In our tests on 21 metals, its reflectance near 633 nm missed the measured one by 4 percentage points in the median, but by 19 to 28 in copper, TiN and AuAl₂, and in an earlier test by 38 in VN."}, "notes": ["The spectrum is that of independent particles, without local fields or spin–orbit coupling. The free electrons' damping isn't calculated, but taken as 0.1 eV. The transitions between bands are smeared by 0.1 eV, and their lifetimes, which would smooth peaks and dips, are left out.", "A reflectance is a flat surface's at normal incidence, and the colour is that of its mirror reflection in daylight. They and ε are means over polarisations. The film is free-standing and has that mean ε, and the sunlight is AM1.5G. The sphere is far smaller than the wavelength, and a value for a range is a mean over photon energy.", "The lowest plasmon is taken as the first energy at which ε₁ rises through zero with an ε₂ under 2, or under 5 if that zero is sharp. The strongest peak of energy loss can lie far higher. Over 8 eV ε₁ often grazes zero, so the plasmon can be many eV wide, and another zero could have counted. Its energy hasn't been tested against measurement."], "values": {"unscreened_plasma_energy_of_free_electrons_eV": 1.88, "least_unscreened_plasma_energy_over_polarisations_eV": 1.25, "polarisation_of_plasmon_and_onset": "along c", "lowest_plasmon_eV": 14.92, "interband_onset_eV": null, "reflectance_percent": {"450 nm": 38, "550 nm": 41, "633 nm": 45, "650 nm": 45}, "permittivity_at_633_nm": {"ε1": 1.7, "ε2": 13}, "interband_ε2": {"0.5 eV": 33, "0.75 eV": 30, "1 eV": 30, "1.25 eV": 22, "1.5 eV": 15, "2 eV": 13, "3 eV": 9.8, "5 eV": 7.6}, "colour_CIELAB": {"L*": 70, "a*": 3, "b*": 4, "C*": 5}, "sunlight_absorbed_by_an_opaque_piece_percent": 52, "daylight_through_a_10_nm_film_percent": 38, "width_of_hyperbolic_range_eV": 0.0, "absorption_of_a_small_sphere_in_water_um2_per_um3": {"400 to 700 nm": 19, "700 to 1350 nm": 7.2}, "mean_interband_ε2_from_800_to_2500_nm": 25}, "structure": {"cell": {"a": 14.873, "b": 7.466, "c": 7.468}, "sites": [["Y", "4a", 0, 0, 0], ["Y", "16g", 0.1263, 0.1603, 0.3423], ["Ni", "8f", 0, 0.1322, 0.6306], ["Se", "8d", 0.2044, 0, 0]], "relaxed_in": "r²SCAN", "starting_structure": "a calculated one from the Alexandria database"}, "ground_state": {"method": "r²SCAN", "program": "dft", "energy_above_hull_meV_per_atom": 76, "magnetic_order": "none"}, "notes_on_the_results": {"notes": ["The free electrons' plasma energy is 1.88 eV (1.3 along a, 2.0 along b and 2.3 along c). The plasmon is given for light polarised along c, where the crystal conducts best. That polarisation's ε₁ first rises through zero at 0.46 eV, but with an ε₂ of 40 that is too damped to count as a plasmon. The lowest zero that is sharp, or has little loss, is the plasmon at 14.92 eV.", "For light polarised along c, the ε₂ of the transitions between bands is already over 1 at 0.3 eV, the lowest energy that is looked at, so no onset is given. A clear window, in which it stays under 1 just above the plasmon, is looked for only where the plasmon lies under 5 eV.", "At 633 nm, by axis, ε is 4.6 + 13i along a, −0.20 + 13i along b and 0.61 + 12i along c. Depending on the polarisation, it reflects 42% along a, 47% along b and 44% along c, a contrast of 5 points.", "The absorption of a small sphere of it in water has no strong, clear peak between 0.5 and 5 eV, but rises to 53 μm² per μm³ by 5 eV. The sphere's plasmon needs ε₁ near −3.5 and a small ε₂.", "From 5.56 eV to 6.74 eV, ε₁ is negative for one polarisation and positive for another, and that is the widest of several such stretches. But to count as hyperbolic it has to be larger in size than ε₂ in both, and no such range is 0.05 eV wide. Within that stretch it comes nearest at 6.23 eV, where ε is 1.6 + 5.3i along a, −1.3 + 4.4i along b and −0.57 + 4.7i along c."]}, "run_times": {"this_property": ["r²SCAN single point with independent-particle optics (18 atoms, 144 k-points, 36-point k-mesh for the optics, 311 bands, k·p interpolation between the k-points): 1.9 min on 16 vCPUs (Intel Xeon)."]}}